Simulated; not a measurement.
{"formula": "CeAg2Ge2", "space_group": "I4/mmm", "property": "a calculation that gave no result", "of": {"calculation": "the vibrations' shifts with pressure"}, "method": {"name": "the vibrations' shifts with pressure, for the crystal as relaxed in r²SCAN", "program": "dft"}, "notes": ["The remaining notes are on the crystal's structure and ground state.", "r²SCAN leaves the 4f electron of trivalent Ce at the Fermi level, which can make an insulator a metal. A partly filled 4f shell has several states in r²SCAN, and a calculation can end in one that is up to 0.1 eV per atom above the lowest.", "r²SCAN can give a metal moments that are too large, or that the real one lacks, and can choose the wrong order."], "caution": "The crystal's structure or ground state is in some doubt; see the notes after the results.", "structure": {"cell": {"a": 4.308, "c": 11.046}, "sites": [["Ce", "2a", 0, 0, 0], ["Ag", "4d", 0, 0.5, 0.25], ["Ge", "4e", 0, 0, 0.3897]], "relaxed_in": "r²SCAN", "starting_structure": "a measured one from the Crystallography Open Database"}, "ground_state": {"method": "r²SCAN", "program": "dft", "energy_above_hull_meV_per_atom": 0, "magnetic_order": "ferromagnetic", "kind_of_order_is_decided_in_this_method": false}, "notes_on_the_results": {"notes": ["The force constants of the relaxed, squeezed and stretched cells couldn't all be had. The electrons, or their response, did not reach self-consistency.", "The remaining notes are on the crystal's structure and ground state.", "The magnetic order is undecided, since the lowest states are too close to rank with confidence.", "The magnetic order is in doubt, since the runs that ranked the orders may have filled the orbitals differently.", "An earlier run with moments ended about 35 meV per atom below the ground state that is given, in a state of the electrons that the final runs didn't find again. So the crystal's energy is probably too high by about that, and the differences between its magnetic orders are in doubt."]}, "run_times": {"this_calculation": ["r²SCAN relaxation in a fixed cell, 7 runs (5 atoms, 864 k-points, spin-polarised): from 49 s to 1.7 min (both of those: 1 step) on 16 vCPUs (AMD EPYC), summing to 7.9 min.", "r²SCAN finite-difference Γ-point phonons with their ground state (5 atoms, 864 k-points, spin-polarised): 8.2 min on 16 vCPUs (Intel Xeon).", "r²SCAN finite-difference Γ-point phonons with their ground state, with its SCF unconverged, 2 runs (5 atoms, 864 k-points, spin-polarised): 9.5 to 12 min each on 16 vCPUs (Intel Xeon).", "Together these used 9.9 vCPU-hours."]}}